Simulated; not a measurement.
{"formula": "HfPtCu4", "space_group": "F-43m", "property": "optical response and colour of a metal", "method": {"name": "r²SCAN", "program": "dft", "known_error": "In our tests on 21 metals, its reflectance near 633 nm missed the measured one by 4 percentage points in the median, but by 19 to 28 in copper, TiN and AuAl₂, and in an earlier test by 38 in VN."}, "notes": ["The spectrum is that of independent particles, without local fields or spin–orbit coupling. The free electrons' damping isn't calculated, but taken as 0.1 eV. The transitions between bands are smeared by 0.1 eV, and their lifetimes, which would smooth peaks and dips, are left out.", "A reflectance is a flat surface's at normal incidence, and the colour is that of its mirror reflection in daylight. They and ε are means over polarisations. The film is free-standing and has that mean ε, and the sunlight is AM1.5G. The sphere is far smaller than the wavelength, and a value for a range is a mean over photon energy. The dip is the lowest clear local minimum from 390 to 750 nm, and its place is only rough.", "r²SCAN puts the filled d bands of Cu too high, so any transitions from them begin too low, in a true metal by some tenths of an eV.", "The lowest plasmon is taken as the first energy at which ε₁ rises through zero with an ε₂ under 2, or under 5 if that zero is sharp. The strongest peak of energy loss can lie far higher."], "structure": {"cell": {"a": 6.824}, "sites": [["Hf", "4a", 0, 0, 0], ["Pt", "4c", 0.25, 0.25, 0.25], ["Cu", "16e", 0.6245, 0.6245, 0.6245]], "relaxed_in": "r²SCAN", "starting_structure": "a calculated one from the Alexandria database"}, "values": {"unscreened_plasma_energy_of_free_electrons_eV": 3.12, "lowest_plasmon_eV": 1.61, "interband_onset_eV": null, "width_of_clear_window_above_plasmon_eV": 0.0, "reflectance_percent": {"450 nm": 56, "550 nm": 53, "633 nm": 40, "650 nm": 38}, "permittivity_at_633_nm": {"ε1": 13, "ε2": 11}, "dip_in_reflectance": {"wavelength_nm": 740, "reflectance_percent": 22}, "interband_ε2": {"0.5 eV": 96, "0.75 eV": 65, "1 eV": 41, "1.25 eV": 14, "1.5 eV": 5.3, "2 eV": 12, "3 eV": 14, "5 eV": 10}, "colour_CIELAB": {"L*": 77, "a*": -11, "b*": -5, "C*": 12}, "sunlight_absorbed_by_an_opaque_piece_percent": 42, "daylight_through_a_10_nm_film_percent": 20, "absorption_of_a_small_sphere_in_water_um2_per_um3": {"400 to 700 nm": 11, "700 to 1350 nm": 9.8}, "mean_interband_ε2_from_800_to_2500_nm": 40}, "ground_state": {"method": "r²SCAN", "program": "dft", "energy_above_hull_meV_per_atom": 0, "magnetic_order": "none"}, "notes_on_the_results": {"notes": ["With the transitions between bands, the lowest plasmon lies at 1.61 eV, where the mean ε₁ rises through zero and ε₂, with the free electrons' part, is 4.5. With such a loss a zero counts only if its width is under a fifth of its energy, and this one's width is 0.17 eV, which depends on the assumed damping.", "Up to 8 eV, the mean ε₂ of the transitions between bands has local peaks of 33 at 2.4 eV and 16 at 4.1 eV. It is already over 1 at 0.3 eV, the lowest energy that is looked at, so no onset is given. It is over 1 at the plasmon, so no clear window, in which it would stay under 1, opens there.", "Between 0.5 and 5 eV, a small sphere of it in water absorbs with its most prominent peak at 1.56 eV, where its cross-section for each volume is 33 μm² per μm³ and ε is −2.6 + 4.8i. By 5 eV that cross-section has risen further, to 50. The sphere's plasmon needs ε₁ near −3.5 and a small ε₂."]}, "run_times": {"this_property": ["r²SCAN single point with independent-particle optics (6 atoms, 9×9×9 k-mesh, 97 bands, k·p interpolation between the k-points): 43 s on 4 vCPUs (AMD EPYC)."]}}